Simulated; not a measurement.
{"formula": "La2Ir4CuSi3", "space_group": "P-4m2", "property": "Mössbauer parameters", "of": {"nucleus": "193Ir"}, "method": {"name": "r²SCAN", "program": "dft", "known_error": "These runs use's own PAW data, which differ from the ground state's."}, "notes": ["Spin–orbit coupling is left out, which can move the gradients at and beside Ir. In our tests it moved some heavy elements' by next to nothing, and Bi's in Bi₂Se₃ by over half.", "Where the asymmetry is near 1, the signs and Vzz's axis say little."], "values": {"sites": {"Ir1": {"isomer_shift_mm_per_s": 0.06, "quadrupole_splitting_mm_per_s": 1.41, "Vzz_1e21_V_per_m2": 9.16, "asymmetry": 0, "Vzz_axis": "along c"}, "Ir2": {"isomer_shift_mm_per_s": 0.02, "quadrupole_splitting_mm_per_s": 1.65, "Vzz_1e21_V_per_m2": 10.7, "asymmetry": 0, "Vzz_axis": "along c"}, "Ir3": {"isomer_shift_mm_per_s": 1.33, "quadrupole_splitting_mm_per_s": 3.27, "Vzz_1e21_V_per_m2": 19.1, "asymmetry": 0.84, "Vzz_axis": "at right angles to c"}}, "mean_isomer_shift_mm_per_s": 0.68}, "structure": {"cell": {"a": 4.17, "c": 10.109}, "sites": [["La", "2g", 0, 0.5, 0.2572], ["Ir", "1a", 0, 0, 0], ["Ir", "1b", 0.5, 0.5, 0], ["Ir", "2g", 0, 0.5, 0.6347], ["Cu", "1c", 0.5, 0.5, 0.5], ["Si", "1d", 0, 0, 0.5], ["Si", "2g", 0, 0.5, 0.8754]], "relaxed_in": "r²SCAN", "starting_structure": "a calculated one from the Alexandria database"}, "ground_state": {"method": "r²SCAN", "program": "dft", "energy_above_hull_meV_per_atom": 41, "magnetic_order": "none"}, "notes_on_the_results": {"notes": ["The parameters are for atoms at rest. Velocities are for the γ ray of 73 keV. The splitting has the sign of eQVzz, for the ground level's tabulated quadrupole moment Q of +751 mb (Stone, IAEA, INDC(NDS)-0833, 2021). A site's number counts its element's sites in the structure's order.", "By Löwdin's projections in the DFT code, Ir1's d orbitals hold 8.07 electrons, and dxy + dx²−y² − (dxz + dyz)/2 − dz² is −0.20, with z along the axis of Vzz; Ir2's d orbitals hold 8.08 electrons, and dxy + dx²−y² − (dxz + dyz)/2 − dz² is −0.22, with z along the axis of Vzz; Ir3's d orbitals hold 8.18 electrons, and dxy + dx²−y² − (dxz + dyz)/2 − dz² is −0.14, with z along the axis of Vzz. These counts move charge from anions to cations, so they compare only between sites with like neighbours, and to about 0.03 electron. A positive imbalance makes Vzz more positive, but uneven p orbitals, which aren't counted, often outweigh it.", "The isomer shift is against Ir metal, from the density at the nucleus by a straight line that is fitted to the measured shifts of 7 sites. So few sites make the known error itself unsure, and five of them are complex ions, which we calculated in salts of our own choice."]}, "run_times": {"this_property": ["r²SCAN single point with electric field gradients (10 atoms, 2,250 k-points): 4.2 min on 4 vCPUs (Intel Xeon).", "r²SCAN single point with electric field gradients on a coarser k-mesh as a check (10 atoms, 1,024 k-points): 81 s on 4 vCPUs (Intel Xeon).", "r²SCAN single point (10 atoms, 486 k-points): 40 s on 4 vCPUs (AMD EPYC).", "Together these used 25 vCPU-minutes."]}}